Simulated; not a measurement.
{"formula": "KAg2FeV2O8", "space_group": "P-3", "property": "relaxed structure and formation energy", "method": {"name": "r²SCAN+U (U = 2.5 eV on Fe and 1 eV on V)", "program": "dft", "known_error": "On oxides and halides with a U in our tests, it missed measured formation enthalpies by 0.03 eV per atom and volumes by 1% on average. Its competing phases and elements may have used any of our builds. Put on one zero, their energies agreed within 0.13 meV per atom in nine of ten, but about one magnetic run in fifty ended in another state."}, "notes": ["A learned potential took the relaxation's first steps, and DFT finished it. No distortion of lower symmetry was looked for, except any that an order of spins or orbitals brings, so the crystal may be unstable against one.", "The hull is built from a list of measured and predicted phases of these elements, in the same method. Most of those were relaxed by a learned potential and then loosely by DFT, which in a few left the potential's cell as it was.", "The energies of the metals with a U, and of O₂, F₂ and Cl₂, each have a shift that is fitted to measured formation enthalpies.", "A label such as O1 counts that element's sites, in the structure's order.", "The formation energy is relative to bcc K, fcc Ag, Fe's fitted energy, V's fitted energy and O₂'s fitted energy.", "Our list of phases has no other structure of this formula, so none was compared.", "Its gap is called direct or indirect in the zone of the magnetic cell, which is twice as large as the crystal's primitive cell and folds its bands.", "In our tests on oxides, the gap in r²SCAN with a U missed measured ones by 0.5 eV on average, and was about as often too wide as too narrow.", "r²SCAN+U can choose the wrong magnetic order, or give one to a crystal that really has none."], "structure": {"cell": {"a": 5.471, "c": 7.291}, "sites": [["K", "1a", 0, 0, 0], ["Ag", "2d", "1/3", "2/3", 0.2806], ["Fe", "1b", 0, 0, 0.5], ["V", "2d", "1/3", "2/3", 0.7365], ["O", "2d", "1/3", "2/3", 0.9629], ["O", "6g", 0.0824, 0.3308, 0.6614]], "relaxed_in": "r²SCAN+U (U = 2.5 eV on Fe and 1 eV on V)", "before_relaxation": {"source": "a calculated one from the Materials Project", "space_group": "P-3", "cell": {"a": 5.536, "c": 7.473}, "sites": [["K", "1a", 0, 0, 0], ["Ag", "2d", "1/3", "2/3", 0.272], ["Fe", "1b", 0, 0, 0.5], ["V", "2d", "1/3", "2/3", 0.733], ["O", "2d", "1/3", "2/3", 0.9588], ["O", "6g", 0.0779, 0.3288, 0.6598]]}}, "values": {"formation_energy_eV_per_atom": -1.837, "energy_above_hull_meV_per_atom": 0, "band_gap_eV": 2.11, "gap_is_direct": false, "least_direct_gap_eV": 2.16, "density_g_per_cm3": 4.75, "volume_Å3_per_atom": 13.5, "magnetic_order": "antiferromagnetic", "kind_of_order_is_decided_in_this_method": true, "net_moment_μB_per_formula_unit": 0.0, "dimensions_of_bonding": 3, "is_polar": false, "nearest_neighbours_Å": {"V–O": 1.65, "Fe–O": 2.01, "Ag–O": 2.32, "K–O": 2.96}, "neighbours": {"K": "12 O (6 at 2.96 and 6 at 3.17 Å) [distorted KO₁₂ cuboctahedron]", "Ag": "4 O at 2.32 Å [AgO₄, with angles of 101 and 117°]", "Fe": "6 O at 2.01 Å [FeO₆ octahedron]", "V": "4 O (1 at 1.65 and 3 at 1.74 Å) [VO₄ tetrahedron]", "O1": "1 V at 1.65 Å, 1 Ag at 2.32 Å (V–O–Ag 180°) and 3 K at 3.17 Å", "O2": "1 V at 1.74 Å, 1 Fe at 2.01 Å (V–O–Fe 147°), 1 Ag at 2.32 Å and 1 K at 2.96 Å"}, "shortest_distances_of_other_pairs_Å": {"Ag–V": 3.16, "Ag–Fe": 3.54, "Fe–V": 3.6, "K–Fe": 3.65, "K–V": 3.7, "K–Ag": 3.76}, "lowest_mixture_of_other_formulas": [{"formula": "KAgV2O6", "space_group": "C2/c", "share_of_atoms": 0.357, "formation_energy_eV_per_atom": -2.096, "structure_is_from": "the Materials Project"}, {"formula": "Ag3VO4", "space_group": "C2/c", "share_of_atoms": 0.286, "formation_energy_eV_per_atom": -1.208, "structure_is_from": "the Materials Project"}, {"formula": "Fe2O3", "space_group": "R-3c", "share_of_atoms": 0.179, "formation_energy_eV_per_atom": -1.703, "structure_is_from": "the Materials Project"}, {"formula": "KVO3", "space_group": "Pbcm", "share_of_atoms": 0.179, "formation_energy_eV_per_atom": -2.426, "structure_is_from": "the Materials Project"}], "energy_above_that_mixture_meV_per_atom": -6}, "measured": ["The measured magnetic order is antiferromagnetic, helical, with k ≈ (1/3, 1/3, 0.39), by neutron diffraction, at low temperature (Amuneke et al., Chemistry of Materials, 2014).", "The measured Néel temperature is about 3 K, by thermodynamic measurements (Amuneke et al., Chemistry of Materials, 2014).", "The measured direction of the moments is in the basal plane, at 1.5 K, by neutron diffraction, on a powder (Amuneke et al., Chemistry of Materials, 2014).", "The measured Weiss temperature is about −20 K, from the magnetic susceptibility, on a powder (Amuneke et al., Chemistry of Materials, 2014).", "A real order can be non-collinear, or repeat over a longer distance than any of the few arrangements that are calculated."], "notes_on_the_results": {"notes": ["Through its 4 O, Ag shares corners with 3 Fe and 4 V. Through its 6 O, Fe shares corners with 6 Ag and 6 V. Through its 4 O, V shares corners with 4 Ag and 3 Fe. That count leaves out K.", "The relaxed crystal is itself among the listed phases, one from the Materials Project, and the Materials Project or the COD lists a sample in its space group.", "Occupations of the d shells' natural orbitals, out of 1 for each spin, with U = 2.5 eV on Fe and 1 eV on V: Fe, majority 0.99 × 3, 0.98 × 2 and minority 0.23 × 2, 0.11, 0.09, 0.08; V, 0.37, 0.35, 0.34, 0.30, 0.29 in both spins."]}, "run_times": {"relaxation_and_ground_state": ["r²SCAN+U single point, 4 runs (14 atoms): from 9 s (48 k-points, spin-polarised) to 13 s (72 k-points, spin-polarised) on 4 vCPUs (AMD EPYC), summing to 44 s.", "r²SCAN+U single point, 5 runs (spin-polarised): from 10 s (28 atoms, 36 k-points, light settings) to 33 s (28 atoms, 96 k-points) on 16 vCPUs (AMD EPYC), summing to 82 s.", "r²SCAN+U relaxation (14 atoms, 48 k-points, spin-polarised, 8 steps): 13 s on 16 vCPUs (AMD EPYC).", "r²SCAN+U single point with band energies, 3 runs (28 atoms, 96 k-points, spin-polarised): from 29 s (bands at 15 k-points) to 59 s (bands at 113 k-points) on 16 vCPUs (AMD EPYC), summing to 2.2 min.", "Together these used 63 vCPU-minutes."]}}